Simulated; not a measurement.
{"material": "amorphous SiO₂/largely crystalline HfO₂ with an oxide layer of Th", "family": "dipole layers between amorphous silica and largely crystalline hafnia", "design": {"dopant": "Th", "codopant": null, "share": 50}, "added_cations_1e14_per_cm2": {"Th": 7.26}, "method": "Learned potentials made this structure. NEP89 quenched the two films, and PET-MAD relaxed them, and then, with every mass set to 25 u, melted the middle of the stack at 5000 K, held it at 3200 K for 4.5 ps, cooled it to 1400 K in 9 ps and then to 100 K, and relaxed it. r²SCAN at 500 eV (PAW, Γ point, dipole correction) then relaxed it for up to 12 steps, towards 0.12 eV/Å. Atoms tagged 0 stayed where the potentials put them, and those tagged 2 moved as one body. The undoped stacks' and crystalline oxides' values were calculated beforehand in the DFT code, with the same PAW files. A threshold shift is the vacuum step of a blank, which is the same stack with a layer of HfO₂, less this stack's.", "check_against_measurements": "This method missed its check: for six elements, differences between mean shifts were 0.32 V off, where 0.25 was allowed and predicting no change gives 0.44. That supports a large change's direction, and not its size. The other quantities are unchecked. No measured shift was compared for Th.", "limits": "There is no silicon channel, gate metal or fixed charge, and the layer was put at the interface by hand. The potentials have no explicit long-range electrostatics. PET-MAD's energies favour large dipoles more than r²SCAN's do, so it probably exaggerates differences between layers. The slab's free faces can set its gap. The melt's height is fixed by an assumed volume for each oxide, which the added thickness mostly repeats.", "note": "This is one small glass. Its step scatters from glass to glass by 0.6 to 1.2 V, depending on the layer, so only the mean of many is a prediction. A state's shares are as the DFT code divides it among the atoms, and another division would give other shares.", "zero_of_the_shifts": "The blank only adds HfO₂ to HfO₂, which should shift nothing, yet its vacuum step lies 0.26 ± 0.05 V from that of the stack with no layer, for an unknown cause. So the zero of these shifts is unsure by about that much, and those from the blank were mostly more negative than the measured ones.", "threshold_shift_of_all_cells_V": {"mean": -0.469, "standard_error": 0.066, "cells": 127, "mean_from_the_stack_with_no_layer": -0.197}, "r2SCAN": {"vacuum_step_hafnia_less_silica_eV": -0.721, "slab_gap_eV": 4.15, "highest_filled_state_shares": {"Si": 0.0, "O": 0.96, "Hf": 0.04, "Th": 0.0}, "lowest_empty_state_shares": {"Si": 0.03, "O": 0.41, "Hf": 0.1, "Th": 0.46}, "threshold_shift_V": -1.301, "largest_force_left_eV_per_angstrom": 0.116, "dopants": {"Th": {"effective_coordination_number": 5.73, "oxygen_bond_angstrom": 2.342, "share_of_its_oxygens_on_Si": 0.26, "share_of_its_oxygens_on_Hf": 0.65}}, "Si_O_Si_bridges": 43, "oxygens_on_one_Si": 10, "O_O_bonds": 0}, "structure_from_the_learned_potentials": {"cell_angstrom": [10.5, 10.5, 30.0], "elements": "Si O Si O Si O Si Si O O O Si O Si O O O Si O O O O Si O Si O O O O Si O O O O O O Si Si Si Si Si O O O O O Si O O O O O O O O O Si O O O Si Si O O O Si O Si O O Si Si O O Hf Hf O O Hf O Hf O O O O Hf Hf O Hf O Hf O O Hf O O O O O Hf O Hf O O O O Hf O O O O Hf O O Hf O O Hf Hf O O Hf O Hf Hf O Hf O O O Hf O O O Hf O O O O O O Hf Hf O O Th O O O Th O Th Th O O Th O Th O Th O O Th O O O O O", "tags": "010100001111110111111101100110010010111010000111100000100001010011010010121221122121122112221112211121211111221211112211122212121221221222121222111111111111111111111111", "positions_angstrom": [[3.743, 9.258, 7.366], [5.085, 3.667, 10.951], [0.996, 9.025, 6.524], [1.513, 3.974, 12.234], [5.669, 6.847, 7.532], [3.729, 0.395, 7.579], [1.188, 6.043, 6.205], [9.689, 3.949, 5.973], [9.45, 8.542, 15.619], [2.946, 6.314, 12.272], [9.378, 3.165, 19.129], [8.709, 1.311, 9.44], [1.663, 8.563, 12.944], [1.344, 3.593, 10.658], [6.398, 7.084, 8.957], [9.432, 4.241, 12.408], [5.313, 5.186, 13.011], [3.91, 5.892, 13.527], [0.215, 4.538, 10.004], [8.867, 0.018, 10.424], [5.015, 2.494, 13.381], [2.722, 3.835, 9.865], [3.985, 4.706, 6.326], [7.168, 3.282, 12.422], [2.133, 0.921, 11.153], [5.349, 4.508, 5.4], [6.988, 3.467, 7.234], [8.642, 2.727, 10.297], [4.518, 8.323, 16.55], [10.188, 5.199, 8.639], [9.614, 4.097, 7.601], [3.584, 1.486, 10.701], [8.946, 6.193, 8.924], [3.477, 3.138, 6.565], [1.393, 7.547, 10.457], [4.702, 2.614, 8.646], [5.6, 3.68, 12.471], [0.321, 4.741, 13.061], [4.033, 2.892, 10.048], [4.295, 1.884, 7.262], [8.255, 3.89, 11.374], [2.595, 9.152, 6.216], [4.532, 5.652, 7.576], [8.241, 4.316, 5.268], [0.747, 9.041, 8.135], [1.005, 2.012, 10.643], [1.616, 7.244, 12.073], [7.907, 7.986, 10.842], [0.437, 4.424, 14.599], [8.18, 1.117, 6.23], [0.695, 7.567, 5.858], [9.844, 1.242, 8.239], [0.072, 10.287, 6.036], [0.232, 5.026, 5.387], [1.738, 10.077, 10.389], [2.716, 5.594, 5.801], [6.854, 4.629, 6.082], [5.634, 1.477, 6.449], [7.288, 1.22, 8.641], [9.044, 6.039, 15.6], [9.772, 1.103, 6.588], [8.227, 9.494, 11.534], [5.046, 8.304, 7.029], [3.22, 8.6, 8.759], [7.6, 5.304, 10.819], [7.702, 6.666, 9.872], [6.85, 6.189, 6.592], [1.74, 8.781, 9.431], [0.929, 5.877, 7.816], [10.278, 2.436, 5.789], [5.357, 7.844, 15.284], [7.044, 1.832, 7.144], [4.984, 6.107, 18.456], [2.985, 3.135, 22.719], [9.069, 10.284, 16.84], [1.736, 6.627, 24.306], [5.84, 4.882, 24.73], [8.877, 0.478, 14.926], [3.31, 10.027, 20.384], [0.59, 4.878, 24.732], [1.737, 3.129, 24.306], [3.97, 1.4, 21.003], [8.235, 3.129, 22.72], [2.321, 4.957, 19.432], [6.917, 5.433, 20.475], [9.648, 8.377, 23.201], [6.987, 3.13, 24.306], [6.636, 0.914, 20.016], [3.184, 3.315, 20.511], [0.592, 8.378, 24.726], [4.399, 8.381, 23.201], [5.514, 10.131, 22.916], [3.926, 3.008, 18.728], [10.464, 3.111, 16.084], [7.158, 0.297, 16.885], [0.592, 1.38, 24.729], [8.234, 6.632, 22.719], [1.842, 6.954, 16.842], [8.409, 6.397, 18.251], [7.81, 9.987, 20.648], [3.033, 4.883, 24.678], [8.501, 6.675, 20.319], [0.262, 6.626, 22.916], [6.731, 3.249, 18.502], [0.052, 6.72, 19.372], [5.119, 3.771, 16.424], [10.406, 1.436, 19.459], [9.488, 4.942, 21.03], [0.265, 3.13, 22.915], [2.983, 10.129, 22.718], [0.133, 8.81, 17.678], [9.649, 4.878, 23.203], [4.387, 8.409, 21.03], [4.736, 1.08, 15.572], [2.713, 8.793, 17.219], [7.048, 10.261, 12.336], [8.284, 1.383, 24.677], [1.736, 10.128, 24.303], [5.249, 6.598, 20.315], [9.481, 8.429, 21.071], [9.183, 1.301, 21.076], [9.65, 1.38, 23.202], [5.841, 1.38, 24.731], [6.985, 6.63, 24.305], [0.356, 4.621, 19.487], [3.034, 8.38, 24.676], [0.418, 8.746, 19.616], [3.033, 1.381, 24.671], [8.474, 3.322, 16.036], [8.281, 4.881, 24.674], [4.399, 4.881, 23.202], [4.398, 4.877, 21.098], [8.284, 8.38, 24.678], [8.233, 10.131, 22.72], [10.241, 6.798, 17.09], [5.513, 3.13, 22.917], [2.984, 6.63, 22.719], [5.842, 8.382, 24.728], [0.252, 4.786, 17.459], [0.26, 10.129, 22.916], [3.81, 10.369, 18.464], [4.401, 1.38, 23.2], [6.987, 10.13, 24.307], [5.513, 6.632, 22.914], [4.313, 7.323, 14.168], [3.041, 2.432, 14.63], [0.783, 1.809, 14.749], [0.347, 6.346, 12.694], [1.223, 2.813, 20.171], [0.602, 10.138, 14.064], [9.14, 10.15, 19.109], [8.28, 7.41, 14.165], [7.117, 4.836, 16.916], [6.427, 8.934, 14.653], [2.149, 3.111, 16.551], [6.688, 0.75, 14.382], [10.279, 1.317, 17.376], [7.55, 3.133, 20.499], [6.98, 8.121, 20.307], [3.295, 4.929, 17.284], [3.262, 4.848, 14.579], [9.265, 9.022, 12.73], [5.344, 1.532, 17.806], [2.354, 8.423, 19.276], [2.158, 0.85, 12.757], [1.276, 0.041, 20.168], [6.437, 6.628, 15.503], [1.932, 9.898, 15.814]]}, "structure_after_r2SCAN": {"cell_angstrom": [10.5, 10.5, 30.0], "elements": "Si O Si O Si O Si Si O O O Si O Si O O O Si O O O O Si O Si O O O O Si O O O O O O Si Si Si Si Si O O O O O Si O O O O O O O O O Si O O O Si Si O O O Si O Si O O Si Si O O Hf Hf O O Hf O Hf O O O O Hf Hf O Hf O Hf O O Hf O O O O O Hf O Hf O O O O Hf O O O O Hf O O Hf O O Hf Hf O O Hf O Hf Hf O Hf O O O Hf O O O Hf O O O O O O Hf Hf O O Th O O O Th O Th Th O O Th O Th O Th O O Th O O O O O", "tags": "010100001111110111111101100110010010111010000111100000100001010011010010121221122121122112221112211121211111221211112211122212121221221222121222111111111111111111111111", "positions_angstrom": [[3.743, 9.258, 7.366], [5.018, 3.787, 10.884], [0.996, 9.025, 6.524], [1.46, 3.931, 12.227], [5.669, 6.847, 7.532], [3.729, 0.395, 7.579], [1.188, 6.043, 6.205], [9.689, 3.949, 5.973], [9.141, 8.496, 15.51], [2.895, 6.327, 12.128], [8.911, 3.201, 18.962], [8.705, 1.307, 9.434], [1.556, 8.538, 12.892], [1.303, 3.574, 10.64], [6.398, 7.084, 8.957], [9.38, 4.165, 12.39], [5.254, 5.283, 12.976], [3.797, 5.956, 13.435], [0.175, 4.526, 10.004], [8.863, 0.007, 10.4], [4.849, 2.609, 13.283], [2.659, 3.831, 9.811], [3.985, 4.706, 6.326], [7.064, 3.308, 12.382], [2.12, 0.929, 11.132], [5.349, 4.508, 5.4], [6.988, 3.467, 7.234], [8.611, 2.709, 10.292], [4.183, 8.455, 16.458], [10.188, 5.199, 8.639], [9.614, 4.097, 7.601], [3.565, 1.534, 10.706], [8.946, 6.193, 8.924], [3.477, 3.138, 6.565], [1.323, 7.549, 10.386], [4.702, 2.614, 8.646], [5.508, 3.773, 12.413], [0.249, 4.75, 13.01], [3.992, 2.934, 10.021], [4.295, 1.884, 7.262], [8.2, 3.87, 11.358], [2.595, 9.152, 6.216], [4.532, 5.652, 7.576], [8.241, 4.316, 5.268], [0.747, 9.041, 8.135], [0.973, 1.993, 10.602], [1.542, 7.237, 11.995], [7.862, 7.97, 10.818], [0.323, 4.503, 14.56], [8.18, 1.117, 6.23], [0.695, 7.567, 5.858], [9.844, 1.242, 8.239], [0.072, 10.287, 6.036], [0.232, 5.026, 5.387], [1.763, 10.08, 10.365], [2.716, 5.594, 5.801], [6.854, 4.629, 6.082], [5.634, 1.477, 6.449], [7.288, 1.22, 8.641], [8.697, 6.02, 15.368], [9.772, 1.103, 6.588], [8.168, 9.491, 11.482], [5.046, 8.304, 7.029], [3.22, 8.6, 8.759], [7.573, 5.295, 10.802], [7.694, 6.65, 9.861], [6.85, 6.189, 6.592], [1.737, 8.784, 9.42], [0.929, 5.877, 7.816], [10.278, 2.436, 5.789], [5.087, 7.946, 15.257], [7.044, 1.832, 7.144], [4.335, 6.316, 18.378], [2.438, 3.205, 22.555], [8.763, 10.29, 16.709], [1.189, 6.697, 24.142], [5.293, 4.952, 24.566], [8.675, 0.428, 14.783], [2.808, 10.102, 20.267], [0.043, 4.948, 24.568], [1.19, 3.2, 24.142], [3.473, 1.464, 20.869], [7.688, 3.199, 22.556], [1.833, 4.974, 19.258], [6.418, 5.491, 20.234], [9.101, 8.447, 23.038], [6.44, 3.2, 24.142], [6.161, 0.961, 19.822], [2.711, 3.378, 20.346], [0.045, 8.448, 24.562], [3.852, 8.452, 23.037], [4.967, 10.201, 22.752], [3.611, 3.097, 18.641], [10.181, 3.072, 15.891], [6.869, 0.409, 16.689], [0.045, 1.45, 24.565], [7.687, 6.703, 22.555], [1.464, 6.981, 16.708], [7.986, 6.396, 18.03], [7.34, 10.038, 20.466], [2.486, 4.953, 24.514], [8.002, 6.721, 20.09], [-0.285, 6.696, 22.752], [6.396, 3.214, 18.265], [-0.404, 6.751, 19.189], [4.798, 3.856, 16.285], [9.941, 1.482, 19.323], [8.972, 5.003, 20.85], [-0.282, 3.2, 22.752], [2.436, 10.199, 22.554], [-0.238, 8.852, 17.553], [9.102, 4.948, 23.039], [3.906, 8.498, 20.902], [4.488, 1.146, 15.419], [2.36, 8.814, 17.163], [6.96, 10.21, 12.26], [7.737, 1.453, 24.513], [1.188, 10.198, 24.139], [4.748, 6.696, 20.206], [8.973, 8.473, 20.901], [8.667, 1.36, 20.908], [9.102, 1.45, 23.038], [5.294, 1.45, 24.567], [6.438, 6.701, 24.141], [-0.134, 4.655, 19.304], [2.487, 8.45, 24.512], [-0.034, 8.764, 19.487], [2.486, 1.452, 24.507], [8.166, 3.212, 15.655], [7.734, 4.951, 24.51], [3.852, 4.951, 23.038], [3.898, 4.949, 20.949], [7.737, 8.45, 24.514], [7.686, 10.201, 22.556], [9.878, 6.833, 16.895], [4.966, 3.2, 22.753], [2.437, 6.7, 22.555], [5.295, 8.453, 24.565], [-0.196, 4.781, 17.276], [-0.287, 10.199, 22.752], [3.355, 10.414, 18.35], [3.854, 1.45, 23.036], [6.44, 10.2, 24.143], [4.966, 6.702, 22.751], [4.124, 7.398, 14.075], [2.825, 2.526, 14.493], [0.524, 1.852, 14.534], [0.285, 6.305, 12.533], [0.755, 2.848, 20.0], [0.418, 10.143, 13.939], [8.69, 10.188, 18.933], [7.913, 7.485, 14.033], [6.871, 4.75, 16.654], [6.15, 9.022, 14.61], [1.861, 3.107, 16.409], [6.515, 0.854, 14.31], [9.946, 1.35, 17.236], [7.055, 3.207, 20.319], [6.498, 8.179, 20.108], [2.91, 4.99, 17.173], [3.086, 4.924, 14.438], [9.202, 9.002, 12.655], [4.931, 1.533, 17.666], [1.903, 8.453, 19.196], [2.109, 0.837, 12.728], [0.789, 0.08, 20.04], [6.145, 6.726, 15.523], [1.594, 9.92, 15.768]]}, "run_times": ["melt and quench of 2 cells with the learned potential PET-MAD, 64 runs (168 atoms): 2,776 to 5,001 s each on 4 vCPUs (AMD EPYC, Intel Xeon).", "r²SCAN relaxation, 127 runs (168 atoms): 162 to 802 s each on 16 vCPUs (AMD EPYC, Intel Xeon).", "HSE06 single point, 4 runs (168 atoms): 509 to 933 s each on 16 vCPUs (AMD EPYC, Intel Xeon)."]}